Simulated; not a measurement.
{"formula": "RbSi", "space_group": "P-43n", "property": "Bader charges", "method": {"name": "r²SCAN, with Bader's analysis of the density", "program": "our DFT code", "known_error": "In our tests on over 100 crystals, our DFT code's and VASP's mean charges of an element differed by 0.01 e in the median, and by about 0.3 e at most, in perchlorates, where our DFT code's match a calculation with all the electrons."}, "notes": ["A Bader charge is not an oxidation state: in a salt it's usually smaller, and in an alloy it also counts how the atoms share the space.", "Our own script averages the atoms' charges, and gives any maximum of the density on a bond between two like atoms of a non-metal or metalloid to those atoms.", "The remaining notes are on the crystal's structure and ground state.", "The gap in r²SCAN is typically 20 to 30% too narrow, by our tests."], "structure": {"cell": {"a": 13.097}, "sites": [["Rb", "8e", 0.1668, 0.1668, 0.1668], ["Rb", "24i", 0.0648, 0.1407, 0.6637], ["Si", "8e", 0.4348, 0.4348, 0.4348], ["Si", "24i", 0.0602, 0.4295, 0.6856]], "relaxed_in": "r²SCAN", "starting_structure": "a measured one from the Crystallography Open Database"}, "values": {"mean_charges_e": {"Rb": 0.74, "Si": -0.74}, "mean_basin_volumes_Å3": {"Rb": 32.0, "Si": 38.0}}, "ground_state": {"method": "r²SCAN", "program": "our DFT code", "energy_above_hull_meV_per_atom": 0, "magnetic_order": "none"}, "run_times": {"this_property": ["Our DFT code, r²SCAN single point with Bader charges (64 atoms, 3×3×3 k-mesh): 43 s on 16 vCPUs (AMD EPYC)."]}}